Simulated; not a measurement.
{"formula": "C10H6Cl6N2Zn", "space_group": "P-4b2", "property": "refractive index and optical absorption", "method": {"name": "r²SCAN+rVV10 by independent particles, moved to HSE06's gap, without excitons, local fields, phonons or spin–orbit coupling", "program": "dft", "known_error": "In our tests on 54 crystals with direct gaps over 1.2 eV, it missed the refractive index measured below the gap by 3% on average, while Abbe numbers were about a quarter too high, and absorption near the edge was often only half the measured."}, "notes": ["Local fields would lower the index and the absorption most for light polarised perpendicular to its chains.", "The onsets rest on HSE06's gap, which is too narrow in such halides, and leave out excitons, which lower a real edge and so take back part of that error. In our tests on five, that gap lay from 1.5 eV under the measured edge of absorption to 0.3 above it.", "The remaining notes are on the crystal's structure and ground state.", "The gap in r²SCAN+rVV10 is typically 20 to 30% too narrow, by our tests."], "values": {"refractive_index_at_long_wavelengths": 1.84, "electronic_permittivity": 3.38, "refractive_index_at_589_nm": 1.88, "refractive_index_at_589_nm_by_polarisation": {"across c": 1.97, "along c": 1.7}, "birefringence_at_long_wavelengths": 0.246, "birefringence_at_589_nm": 0.275, "abbe_number": 26, "onset_of_direct_absorption_at_1_per_μm_eV": 4.53, "onset_above_band_gap_eV": 0.19, "onset_of_direct_absorption_at_10_per_μm_eV": 4.87, "direct_absorption_at_589_nm_per_μm": 0, "efficiency_of_an_ideal_solar_cell_0.5_μm_thick_by_direct_absorption_percent": 0.0}, "structure": {"cell": {"a": 13.631, "c": 3.608}, "sites": [["Zn", "2c", 0, 0.5, 0], ["C", "4g", 0.2429, 0.7429, 0], ["C", "8i", 0.0908, 0.2957, 0.1033], ["C", "8i", 0.1618, 0.2228, 0.1107], ["N", "4g", 0.3873, 0.8873, 0], ["H", "4g", 0.1868, 0.6868, 0], ["H", "8i", 0.0159, 0.2812, 0.1857], ["Cl", "4h", 0.0876, 0.5876, 0.5], ["Cl", "8i", 0.1067, 0.8694, 0.7393]], "relaxed_in": "r²SCAN+rVV10", "starting_structure": "a measured one from the Crystallography Open Database"}, "ground_state": {"method": "r²SCAN+rVV10", "program": "dft", "energy_above_hull_meV_per_atom": 228, "magnetic_order": "none"}, "notes_on_the_results": {"notes": ["Every transition is moved up by 0.91 eV, which makes the least direct gap 4.53 eV, as in HSE06. The band gap in HSE06 is 4.34 eV, and without phonons nothing is absorbed between the two.", "The transition across r²SCAN+rVV10's least direct gap, at Z, is weak: its Kane energy 2|p|²/m is 0.59 eV, as a mean over polarisations (0.79 across c and 0.18 along c). That is summed over the 4 transitions within about 0.03 eV of the lowest. The first transition at that point whose mean Kane energy is 1 eV or more lies 0.38 eV higher.", "The polarisations' onsets lie close together: their spread, from where one reaches 1 per μm to where all do, is 0.02 eV.", "Up to 12 eV, the mean ε₂, smoothed, has 5 peaks, of which the lowest in energy and the most prominent are 4.6 at 5.7 eV, 4.0 at 6.3 eV, 2.4 at 7.9 eV and 2.4 at 9.1 eV."]}, "run_times": {"this_property": ["HSE06 single point with band energies (50 atoms, 10 k-points, bands at 4 k-points): 50 s on 32 vCPUs (AMD EPYC).", "r²SCAN+rVV10 single point with independent-particle optics, 2 runs (50 atoms, 24 k-points): 45 s (1 k-point for the optics, 84 empty bands) and 8.6 min (145 empty bands) on 16 vCPUs (AMD EPYC).", "Together these used 2.9 vCPU-hours."]}}